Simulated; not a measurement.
{"formula": "PbBi2Te4", "space_group": "R-3m", "property": "spin–orbit splittings at the band edges", "method": {"name": "r²SCAN with spin–orbit coupling", "program": "dft", "known_error": "In our tests on 11 semiconductors with no atom heavier than tellurium, r²SCAN's split-off energies were typically 5% under the measured ones (in Carrier and Wei, arXiv:cond-mat/0403409), while its gaps are usually too narrow, and its spin splittings have had only one test against measurement (Sakano et al., arXiv:1205.3005)."}, "notes": ["The bands, and so the gap, were made self-consistent with spin–orbit coupling, with no atom moved.", "The crystal has an inversion, which with time reversal keeps every level twofold, so no band's spins are split.", "Coordinates of k are in the reciprocal axes of the conventional cell.", "The remaining notes are on the crystal's structure and ground state.", "The ground state's two gaps alone don't show whether spin–orbit coupling has inverted the bands.", "Without spin–orbit coupling, the gap in r²SCAN+rVV10 of a compound of Pb, Bi or Po can be far wider than the real one, as it is in PbTe and Bi₂Te₃.", "With spin–orbit coupling a gap in r²SCAN+rVV10 is usually too narrow, unless the bands are inverted, so it needn't be nearer the real one than the gap without."], "caution": "Some of these results are doubtful; see the notes after them.", "structure": {"cell": {"a": 4.445, "c": 42.489}, "sites": [["Pb", "3a", 0, 0, 0], ["Bi", "6c", 0, 0, 0.4267], ["Te", "6c", 0, 0, 0.1329], ["Te", "6c", 0, 0, 0.2876]], "relaxed_in": "r²SCAN+rVV10", "starting_structure": "a calculated one from the Materials Project"}, "values": {"r²SCAN_gap_without_the_coupling_eV": 0.81, "r²SCAN_gap_with_the_coupling_eV": 0.09, "valence_top_at": "Γ", "conduction_bottom_at": "near k = (0, 0, 0.75)", "valence_spin_splitting_meV": 0, "valence_spin_splitting_coefficient_α_eV_Å": 0, "conduction_spin_splitting_meV": 0, "conduction_spin_splitting_coefficient_α_eV_Å": 0}, "measured": ["Measured: band gap 0.23 eV (an indirect gap, at 17 K, by angle-resolved photoemission, on a single crystal)."], "ground_state": {"method": "r²SCAN+rVV10", "program": "dft", "energy_above_hull_meV_per_atom": 0, "magnetic_order": "none"}, "notes_on_the_results": {"notes": ["In so narrow a gap the coupling may have inverted the bands, which this calculation doesn't check.", "Without the coupling, the conduction edge at the zone-boundary point k = (0, 0, 1.5) has three levels within 294 meV. With it, the second pair of levels there lies 515 meV higher than the first, and the third 1.31 eV higher. The closest fit to one threefold level has a split-off energy of 893 meV. That doesn't count as a value, since the fit misses one of the levels by 318 meV.", "Without the coupling, the valence edge isn't a threefold level that lies clear of the other bands, so it gets no split-off energy.", "The remaining notes are on the crystal's structure and ground state.", "Learned potentials relaxed some other structures of this formula and put them higher, and DFT didn't calculate them, so one may still be lower."]}, "run_times": {"this_property": ["r²SCAN single point, 2 runs (7 atoms): 3 s (49 k-points) and 7 s (169 k-points) on 4 vCPUs.", "r²SCAN single point with band energies, 4 runs (7 atoms, 49 k-points): from 5 s to 10 s (both of those: bands at 12 k-points) on 4 vCPUs, summing to 29 s.", "r²SCAN+SOC single point with band energies (7 atoms, 49 k-points, with a search for the band edges over many further k-points): 17 s on 16 vCPUs (AMD EPYC).", "Together these used 7.1 vCPU-minutes."]}}